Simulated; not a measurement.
{"formula": "La2Co3", "space_group": "P-3m1", "property": "plasma frequency and Fermi velocity", "method": {"name": "r²SCAN+rVV10", "program": "The DFT code and BoltzTraP2 26.3.1", "known_error": "In our tests on 28 metals, its plasma frequencies missed the measured ones by 13% in the median and were mostly too high, most of all in the magnets Fe and FeSn, at 1.7 and 2.6 times the measured."}, "notes": ["BoltzTraP2 interpolated the bands from 234 irreducible k-points. The sums over the Fermi surface are at 300 K, without spin–orbit coupling. The plasma frequency is Drude's, unscreened. All electrons are taken to have one mean free path λ, which isn't calculated. Correlations that make electrons heavier are left out.", "These are the figures of the magnetic order that is given, and can change much with that order.", "The remaining notes are on the crystal's structure and ground state.", "r²SCAN puts the magnetic metals Cr, Fe and Co too low in energy beside many of their compounds, so one that has been made can seem unstable, most of all where that element is among its competing phases.", "r²SCAN+rVV10 can give a metal moments that are too large, or that the real one lacks, and can choose the wrong order."], "caution": "The crystal's structure or ground state is in some doubt; see the notes after the results.", "structure": {"cell": {"a": 4.066, "c": 7.943}, "sites": [["La", "2d", "1/3", "2/3", 0.3027], ["Co", "1a", 0, 0, 0], ["Co", "2d", "1/3", "2/3", 0.9601]], "relaxed_in": "r²SCAN+rVV10", "starting_structure": "a calculated one from the Alexandria database"}, "values": {"plasma_frequency_eV": 3.09, "rms_fermi_velocity_1e5_m_per_s": 3.53, "resistivity_times_mean_free_path_1e-16_ohm_m2": 20.7, "lowest_plasma_frequency_eV": 1.58, "highest_plasma_frequency_eV": 3.62, "resistivity_times_mean_free_path_along_best_axis_1e-16_ohm_m2": 15.5, "resistivity_times_mean_free_path_along_worst_axis_1e-16_ohm_m2": 63.1, "spin_polarisation_of_current_percent": 60}, "ground_state": {"method": "r²SCAN+rVV10", "program": "dft", "energy_above_hull_meV_per_atom": 37, "magnetic_order": "ferromagnetic"}, "notes_on_the_results": {"notes": ["The plasma frequency is 3.62 eV in the ab plane and 1.58 along c, with a root mean square of 3.09.", "The resistivity times λ is 15.5 × 10⁻¹⁶ Ω m² in the ab plane and 63.1 along c, with a harmonic mean of 20.7.", "The mean plasma frequency is 2.77 eV for the majority spin and 1.38 eV for the minority spin, which add in squares. In these sums the two spins have 0.27 and 0.40 states per eV and atom, with root-mean-square velocities of 4.99 and 2.03 × 10⁵ m/s. With one relaxation time, the current's spin polarisation is 60%, in favour of the majority spin.", "The remaining notes are on the crystal's structure and ground state.", "The crystal's strongest bonds, judged by their lengths, formed layers before its relaxation, and now form a three-dimensional network.", "Another structure of this formula, a measured one (COD 1524411) in space group Cmce, lies 5 meV per atom below the crystal."]}, "run_times": {"this_property": ["r²SCAN+rVV10 single point with band energies, 3 runs (5 atoms, 972 k-points, spin-polarised): from 12 s (bands at 98 k-points) to 21 s (bands at 320 k-points) on 16 vCPUs (AMD EPYC), summing to 51 s.", "BoltzTraP2, band interpolation and Boltzmann transport, 2 runs (5 atoms, 8 bands): 5 s (98 irreducible k-points) and 6 s (234 irreducible k-points) on 4 vCPUs (AMD EPYC).", "Together these used 14 vCPU-minutes."]}}